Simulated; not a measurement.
{"formula": "MgPd4In", "space_group": "Cmmm", "property": "orbital make-up of the electronic states", "method": {"name": "r²SCAN, with Löwdin's projections of the states", "program": "our DFT code", "known_error": "In our tests on 61 crystals, our DFT code and VASP agreed within 0.05 eV on a centre and 1 point on a share nine times in ten, but another choice of orbitals often changes a share by 10 to 60% of itself, and typically moves a centre by 0.1 eV, or by 0.3 for an early metal's d and 0.7 for a metal's p."}, "notes": ["Our DFT code projects the states on free atoms' orbitals, made orthogonal by Löwdin's method, and our own script averages over energy, so counts and shares are approximate.", "A shell's centre is the mean energy of the middle 80% of its filled states, over all its element's atoms, and its marks are the means around their 10% and 90% points. Its count includes its share of the bonds, so a formally empty shell has one too.", "Energies are from the Fermi level, and states are counted down to −12 eV, or −17 for In 5s and In 5p. A shell may have gaps between its marks, so its centre is a mean and needn't be a level. Weight in a distant band can pull a mark far out, and the centre too.", "Densities of states are of both spins, and are converged to about 5%, except beside narrow peaks and in dips. Those at the Fermi level are averaged over about 0.1 eV, so beside a steep edge they take in its tail.", "The rest of the states lies in shells that aren't named, such as most elements' outer s, or in no orbital, as between the atoms. Most metals' empty p shells aren't projected on, so their neighbours' counts and shares take in part of that weight.", "These states are calculated without spin–orbit coupling, which would split In 5p."], "values": {"filled_shells": {"Pd 4d": {"electrons_per_atom": 9.5, "centre_eV": -2.72, "lower_mark_eV": -4.4, "upper_mark_eV": -1.2}, "In 5s": {"electrons_per_atom": 1.2, "centre_eV": -6.56, "lower_mark_eV": -8.1, "upper_mark_eV": -1.9}, "In 5p": {"electrons_per_atom": 2.3, "centre_eV": -3.66, "lower_mark_eV": -5.5, "upper_mark_eV": -0.8}}, "states_at_the_fermi_level_per_eV_per_atom": 0.34, "mean_states_per_eV_per_atom_in_ranges_from_the_fermi_level": {"−1.5 to 0 eV": 1.02, "−0.3 to 0 eV": 0.34, "0 to 0.3 eV": 0.34, "0 to 1.5 eV": 0.31}, "shares_at_the_fermi_level_percent": {"Pd 4d": 49, "In 5p": 22, "In 5s": 4, "the rest": 25}, "states_at_the_fermi_level_per_eV_per_atom_of_its_element": {"Pd 4d": 0.25, "In 5s": 0.088, "In 5p": 0.45}}, "structure": {"cell": {"a": 4.324, "b": 10.216, "c": 4.323}, "sites": [["Mg", "2a", 0, 0, 0], ["Pd", "4i", 0, 0.3386, 0], ["Pd", "4j", 0, 0.1621, 0.5], ["In", "2c", 0.5, 0, 0.5]], "relaxed_in": "r²SCAN", "starting_structure": "a calculated one from the Alexandria database"}, "ground_state": {"method": "r²SCAN", "program": "our DFT code", "energy_above_hull_meV_per_atom": 70, "magnetic_order": "none"}, "notes_on_the_results": {"notes": ["Within 1.5 eV of the Fermi level the density of states, per eV and atom and averaged over about 0.1 eV, is highest (2.61) at −1.25 eV. It stays above half of that from −1.58 to −1.02 eV, which reaches beyond those 1.5 eV. Within 1.5 eV of the Fermi level it is lowest (0.29) at +1.35 eV."]}, "run_times": {"this_property": ["Our DFT code, r²SCAN single point with density of states (6 atoms, 648 k-points, 4,335-point k-mesh for the density of states): 16 s on 16 vCPUs (AMD EPYC)."]}}